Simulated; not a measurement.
{"formula": "Pb(NH3)2F2", "space_group": "C2/m", "property": "orbital make-up of the electronic states", "method": {"name": "r²SCAN+rVV10, with Löwdin's projections of the states", "program": "our DFT code", "known_error": "In our tests on 61 crystals, our DFT code and VASP agreed within 0.05 eV on a centre and 1 point on a share nine times in ten, but another choice of orbitals often changes a share by 10 to 60% of itself, and typically moves a centre by 0.1 eV, or by 0.3 for an early metal's d and 0.7 for a metal's p."}, "notes": ["Our DFT code projects the states on free atoms' orbitals, made orthogonal by Löwdin's method, and our own script averages over energy, so counts and shares are approximate.", "A shell's centre is the mean energy of the middle 80% of its filled states, over all its element's atoms, and its marks are the means around their 10% and 90% points. Its count includes its share of the bonds, so a formally empty shell has one too.", "What a shell has below the lowest energy that is counted, as in the 2s bands of N, O and F, is left out, so its count can be short.", "Energies are from the valence-band top, and states are counted down to −12 eV, or −17 for Pb 6s. A shell may have gaps between its marks, so its centre is a mean and needn't be a level. Weight in a distant band can pull a mark far out, and the centre too.", "The shares of the highest filled and the lowest empty state are means over any states that are degenerate with them. Those within 0.3 eV can differ, since a flatter band nearby can outweigh that state.", "The rest of the states lies in shells that aren't named, such as most elements' outer s, or in no orbital, as between the atoms.", "These states are calculated without spin–orbit coupling, which would split Pb 6p.", "The remaining notes are on the crystal's structure and ground state.", "Without spin–orbit coupling, the gap in r²SCAN+rVV10 of a halide of Tl or Pb is typically about 10% too narrow.", "With spin–orbit coupling a gap in r²SCAN+rVV10 is usually too narrow, so it needn't be nearer the real one than the gap without."], "values": {"filled_shells": {"Pb 6s": {"electrons_per_atom": 1.9, "centre_eV": -5.42, "lower_mark_eV": -7.3, "upper_mark_eV": -0.3}, "Pb 6p": {"electrons_per_atom": 0.8, "centre_eV": -3.44, "lower_mark_eV": -4.7, "upper_mark_eV": -2.2}, "N 2p": {"electrons_per_atom": 4.3, "centre_eV": -4.95, "lower_mark_eV": -6.9, "upper_mark_eV": -1.2}, "H 1s": {"electrons_per_atom": 0.4, "centre_eV": -6.52, "lower_mark_eV": -7.0, "upper_mark_eV": -5.7}, "F 2p": {"electrons_per_atom": 5.7, "centre_eV": -3.24, "lower_mark_eV": -4.9, "upper_mark_eV": -2.1}}, "shares_within_0.3_eV_of_the_valence_band_top_percent": {"N 2p": 44, "Pb 6s": 26, "F 2p": 24, "H 1s": 1, "the rest": 5}, "shares_within_0.3_eV_of_the_conduction_band_bottom_percent": {"Pb 6p": 75, "H 1s": 8, "N 2p": 2, "F 2p": 2, "the rest": 13}, "shares_of_the_highest_filled_state_percent": {"N 2p": 46, "Pb 6s": 26, "F 2p": 24, "the rest": 5}, "shares_of_the_lowest_empty_state_percent": {"Pb 6p": 74, "H 1s": 9, "F 2p": 1, "the rest": 15}}, "structure": {"cell": {"a": 8.75, "b": 7.473, "c": 3.755, "beta": 103.48}, "sites": [["Pb", "2a", 0, 0, 0], ["N", "4i", 0.3141, 0, 0.0881], ["H", "4i", 0.3328, 0, 0.831], ["H", "8j", 0.1286, 0.3905, 0.781], ["F", "4h", 0, 0.2116, 0.5]], "relaxed_in": "r²SCAN+rVV10", "starting_structure": "a calculated one from the Alexandria database"}, "ground_state": {"method": "r²SCAN+rVV10", "program": "our DFT code", "energy_above_hull_meV_per_atom": 32, "magnetic_order": "none"}, "run_times": {"this_property": ["Our DFT code, r²SCAN+rVV10 single point with density of states (11 atoms, 175 k-points, 1,500-point k-mesh for the density of states): 13 s on 16 vCPUs (Intel Xeon)."]}}